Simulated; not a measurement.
{"material": "5 layers of MoSe₂, stacked as AbA BcB AbA CaC AbA", "series": ["5 layers of MoSe₂: the stacking changes"], "method": "Plane-wave PAW DFT in VASP, with static nuclei and a dipole correction, for a free-standing stack. It's relaxed in r²SCAN+rVV10 at 380 eV and 12×12 k-points, and again in each of rev-vdW-DF2, optB86b-vdW and LDA, on that method's own lattice. The lattice is the lone layer's. HSE06-D3(BJ) gives single points on the r²SCAN+rVV10 structures, at 350 eV and 6×6 k-points. Levels are generalised Kohn–Sham ones, on the mesh and the lines of symmetry, or for HSE06 on its mesh and at the main method's edges and valleys. Spin–orbit coupling is left out unless it's named, and starts with spin were tried in r²SCAN+rVV10. Each layer's type of structure is assumed, and it may never have been made in that form. The stacking is chosen, and keeps its threefold symmetry. It needn't be the lowest. The FFT grids are set by hand, so that compared runs share them, and VASP warns wherever one is under its accurate size.", "definitions": "A stacking's letters are its planes' sites from the bottom, with capitals for the anions and a space between layers. Two layers are parallel if the sites run the same way from the first plane of each to its second. The binding energy is against the layers alone on the same lattice, per area of one interface, and a spacing is between the facing planes of atoms. The potential's step is the electrostatic potential in the vacuum above less that below, and so is positive where the dipole points up. An electron's vacuum level is that much higher below than above. The polarisation is the dipole per area, which is ε₀ times the step. The moved electrons are those that cross the middle of a gap as the layers are put together.", "known_errors": ["Against measurements, r²SCAN+rVV10's mean absolute error, as a share of their mean, is 16% for the steps of BN's and four dichalcogenides' parallel stacks of 2 to 6 layers (chiefly Wang et al., arXiv:2108.07659, and Cao et al., arXiv:2407.20303; 14 values, mostly too low; 18% in changes between like cases, with 13 of 16 the right way; mark met); 0.3% for hexagonal layers' lattice constants, against their bulk crystals' (11 values, mostly too high; 2.2% in changes between like cases, with 53 of 53 the right way; mark met); 1.6% for the distances between layers' middles, against their bulk crystals' (13 values, mostly too high; 3.4% in changes between like cases, with 67 of 67 the right way; mark met). The marks are our own, and were set beforehand.", "r²SCAN+rVV10's steps are 10% off measured ones in bilayers and 20% in thicker stacks, for BN and dichalcogenides. It puts MoS₂'s above those of WS₂, MoSe₂ and WSe₂, where the one study of all four puts it lowest.", "The LDA has no long-range dispersion. Its binding energies in an early sample of bilayers differ from r²SCAN+rVV10's by 34% (144 cases, mostly below, and 50% at worst).", "Band edges and gaps weren't checked against measurements. These methods' gaps, HSE06's included, are usually under a free layer's quasiparticle gap."], "layers": [{"layer": "MoSe₂", "structure": "trigonal prismatic (H)", "r²SCAN+rVV10": {"own_lattice_constant_A": 3.302, "strain_percent": 0.0, "size_of_its_own_step_V": 0.0}}], "each_layer_against_the_one_below": ["parallel", "parallel", "parallel", "parallel"], "lattice_constant_A": {"r²SCAN+rVV10": 3.302, "rev-vdW-DF2": 3.294, "optB86b-vdW": 3.291, "LDA": 3.244}, "binding_energy_meV_per_A2": {"r²SCAN+rVV10": 21.73, "LDA": 12.86}, "spacings_from_the_bottom_A": {"r²SCAN+rVV10": [3.251, 3.244, 3.245, 3.251], "rev-vdW-DF2": [3.152, 3.153, 3.154, 3.155], "optB86b-vdW": [3.167, 3.168, 3.169, 3.169], "LDA": [3.039, 3.047, 3.049, 3.042]}, "potential's_step_mV": {"r²SCAN+rVV10": 1.3, "rev-vdW-DF2": 0.1, "optB86b-vdW": 0.0, "LDA": -1.9, "HSE06-D3(BJ)": 1.3}, "methods_agree_on_its_sign": "too small to tell", "polarisation_pC_per_m": {"r²SCAN+rVV10": 0.012, "rev-vdW-DF2": 0.001, "optB86b-vdW": 0.0, "LDA": -0.017, "HSE06-D3(BJ)": 0.012}, "rise_of_the_mean_potential_at_the_atoms_from_each_layer_to_the_next_mV": {"r²SCAN+rVV10": [-38.4, 47.9, 47.9, -54.1], "rev-vdW-DF2": [-40.8, 52.1, 52.8, -61.4], "rev-vdW-DF2 with spin–orbit coupling": [-40.9, 52.1, 52.7, -61.2], "optB86b-vdW": [-39.3, 49.6, 50.2, -58.0], "LDA": [-49.8, 64.2, 65.7, -78.3], "HSE06": [-36.9, 46.5, 46.5, -53.1]}, "electrons_moved_up_across_each_gap_1e12_per_cm2": {"r²SCAN+rVV10": [1.42, -1.52, -1.53, 1.59]}, "gap_eV": {"r²SCAN+rVV10": 1.082, "rev-vdW-DF2": 0.892, "rev-vdW-DF2 with spin–orbit coupling": 0.869, "optB86b-vdW": 0.921, "LDA": 0.797, "HSE06": 1.5}, "valence_and_conduction_edges_against_the_vacuum_above_eV": {"r²SCAN+rVV10": [-5.216, -4.134], "rev-vdW-DF2": [-5.209, -4.317], "rev-vdW-DF2 with spin–orbit coupling": [-5.192, -4.323], "optB86b-vdW": [-5.177, -4.256], "LDA": [-5.159, -4.362], "HSE06": [-5.415, -3.915]}, "their_places": {"r²SCAN+rVV10": ["Γ, with 10%, 42%, 35%, 12% and 2% on the layers from the bottom", "0.56 of the way from Γ to K, with 4%, 13%, 31%, 40% and 13% on the layers from the bottom"], "rev-vdW-DF2 with spin–orbit coupling": ["Γ, with 11%, 45%, 33%, 9% and 1% on the layers from the bottom", "0.56 of the way from Γ to K, with 4%, 12%, 30%, 40% and 14% on the layers from the bottom"], "HSE06": ["Γ, with 10%, 40%, 35%, 13% and 2% on the layers from the bottom", "0.56 of the way from Γ to K, with 5%, 14%, 31%, 38% and 13% on the layers from the bottom"]}, "r²SCAN+rVV10_structure": {"cell_A": [[2.8598, -1.6511, 0.0], [2.8598, 1.6511, 0.0], [0.0, 0.0, 44.0]], "fractional_positions": {"Se": "0.0000 0.0000 0.1636; 0.0000 0.0000 0.2391; 0.3333 0.3333 0.3130; 0.3333 0.3333 0.3885; 0.0000 0.0000 0.4622; 0.0000 0.0000 0.5377; 0.6667 0.6667 0.6115; 0.6667 0.6667 0.6870; 0.0000 0.0000 0.7609; 0.0000 0.0000 0.8364", "Mo": "0.3333 0.3333 0.2013; 0.6667 0.6667 0.3508; 0.3333 0.3333 0.5000; 0.0000 0.0000 0.6492; 0.3333 0.3333 0.7986"}}, "run_times": ["r²SCAN+rVV10 relaxation in VASP, 3 runs (3 atoms): 43 to 157 s each on 8 vCPUs (AMD EPYC).", "r²SCAN+rVV10 relaxation in VASP (15 atoms): 978 s on 16 vCPUs (Intel Xeon).", "r²SCAN+rVV10 single point and bands in VASP (15 atoms): 311 s on 32 vCPUs (AMD EPYC).", "rev-vdW-DF2 relaxation in VASP, 2 runs (3 atoms): 66 to 89 s each on 8 vCPUs (AMD EPYC).", "rev-vdW-DF2 relaxation in VASP (15 atoms): 524 s on 16 vCPUs (AMD EPYC).", "rev-vdW-DF2 single point and bands in VASP (15 atoms): 216 s on 16 vCPUs (AMD EPYC).", "rev-vdW-DF2 single point and bands with spin–orbit coupling in VASP (15 atoms): 755 s on 32 vCPUs (AMD EPYC).", "optB86b-vdW relaxation in VASP, 2 runs (3 atoms): 65 to 77 s each on 8 vCPUs (AMD EPYC).", "optB86b-vdW relaxation in VASP (15 atoms): 421 s on 16 vCPUs (AMD EPYC).", "optB86b-vdW single point and bands in VASP (15 atoms): 445 s on 16 vCPUs (AMD EPYC).", "LDA relaxation in VASP, 2 runs (3 atoms): 22 to 33 s each on 8 vCPUs (AMD EPYC, Intel Xeon).", "LDA relaxation in VASP (15 atoms): 464 s on 16 vCPUs (AMD EPYC).", "LDA single point and bands in VASP (15 atoms): 216 s on 16 vCPUs (AMD EPYC).", "r²SCAN+rVV10 single points with spin in VASP (15 atoms): 1,245 s on 16 vCPUs (AMD EPYC).", "r²SCAN+rVV10 single points of the layers, together and alone, in VASP (15 atoms): 912 s on 16 vCPUs (AMD EPYC).", "HSE06-D3(BJ) single point in VASP (15 atoms): 1,154 s on 32 vCPUs (AMD EPYC)."]}